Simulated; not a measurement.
{"property": "migration barrier, by several methods", "host": "SiO2", "host_structure": "α-quartz", "defect": "interstitial P", "charge": -1, "unpaired_electrons": 0, "definition": "The highest point of the lowest path that was found on which the guest can travel without end in at least one direction, counted from the defect's lowest form (a form is a relaxed local minimum), at a fixed charge and spin. As for diffusion in equilibrium, the path needn't pass through that form, though a guest that starts there has to get out of it first. The guest may take a host atom's site while that atom stays beside it (within 3.3 Å for the lowest form, unless the path has a lower one, and about 4.7 Å on the way, or 0.3 Å more in the larger cell). It leaves out the energy to form the defect, and any trapping at others. That path is r²SCAN's, for travel along [0 0 1]. A rough first look in r²SCAN tried the charges +5, +3, +1 and −1. This one was taken as the lowest of those over part of the gap. It needn't be the stable one at a given Fermi level.", "in_every_method": "The structures are r²SCAN's, in fixed supercells on the host's r²SCAN lattice, and the other methods' values are at those. A method shares the doubts of those that it builds on. There is no zero-point, thermal or spin–orbit term, and the two functionals have no added dispersion term. The values are for supercells with no spin polarisation, and a state with opposite moments on two parts of the defect can be lower. A charged cell has a uniform background, and no correction, which would nearly cancel in a barrier.", "check_against_measurements": "The only measured barriers of interstitials in oxides were of H, Li and He in TiO₂, SnO₂ and In₂O₃. The methods agreed far better with each other than with those. The search can miss a lower form or path, which no later method would mend, and a measured barrier can include trapping or be along a harder direction.", "methods": [{"method": "r²SCAN", "program": "dft", "how": "Plane-wave PAW DFT, on the host's r²SCAN lattice, with the supercell fixed and all atoms free. Forms were relaxed from many starts and joined by climbing-image elastic bands, in r²SCAN at 420 eV, in 72 sites with one mean-value k-point. The search then went on from its low forms and hops in 243 sites with the Γ point. In all it took 214 relaxations and 165 bands in r²SCAN. r²SCAN's barrier is from single points on the deciding structures, at 520 eV with one mean-value k-point. Those runs were made earlier, and aren't among the times below.", "known_error": "It missed 5 measured barriers in oxides by 0.42 eV on average (at worst 1.16 too low).", "barrier_eV": 1.36}, {"method": "HSE06", "program": "dft", "how": "r²SCAN's value, plus the change from r²SCAN to HSE06 in self-consistent single points, in 72 sites at 520 eV with one mean-value k-point.", "known_error": "It missed 5 measured barriers in oxides by 0.44 eV on average (at worst 1.17 too low).", "barrier_eV": 1.34}, {"method": "RPA+ on r²SCAN's orbitals", "program": "dft", "how": "r²SCAN's value, plus the change from r²SCAN to exact exchange with random-phase correlation and a local short-range correction, evaluated once on r²SCAN's orbitals. That is for the whole cell of 72 sites at 500 eV, without the cores' correlation, at the one k-point (½, ½, 0).", "known_error": "It missed 5 measured barriers in oxides by 0.47 eV on average (at worst 1.16 too low). Another k-point moved its change by up to 0.24 eV in a test with a small gap, and by 0.03 or less in four others.", "barrier_eV": 1.38, "each_run_with_its_scf": ["8.5 minutes on 32 vCPUs, with 14 GiB", "7.3 minutes on 32 vCPUs, with 14 GiB"]}, {"method": "RPA+ on HSE06's orbitals", "program": "dft", "how": "HSE06's value, plus the change from HSE06 to exact exchange with random-phase correlation and a local short-range correction, evaluated once on HSE06's orbitals. That is for the whole cell of 72 sites at 500 eV, without the cores' correlation, at the one k-point (½, ½, 0).", "known_error": "It missed 5 measured barriers in oxides by 0.47 eV on average (at worst 1.16 too low). Other k-points moved its change by up to 0.05 eV in five hops in Si and Ge.", "barrier_eV": 1.38, "each_run_with_its_scf": ["8.1 minutes on 32 vCPUs, with 17 GiB", "9.9 minutes on 32 vCPUs, with 17 GiB"]}, {"method": "CCSD(T) embedded in RPA+", "program": "dft", "how": "The value in RPA+ on HSE06's orbitals, plus the change when coupled cluster with singles, doubles and perturbative triples replaces it for 54 electrons on and around 1 P, 6 O and 3 Si, in the same cell and at the same k-point. It keeps about 8 to 11 virtual natural orbitals for each occupied one, with an MP2 correction for more. The rest of the crystal stays in RPA+.", "known_error": "It missed 5 measured barriers in oxides by 0.46 eV on average (at worst 1.13 too low). A larger region or more virtual orbitals moved it by up to 0.03 eV in five simple closed-shell hops.", "barrier_eV": 1.36, "each_run_with_its_scf_and_rpa": ["23.0 minutes on 32 vCPUs, with 28 GiB", "22.1 minutes on 32 vCPUs, with 28 GiB"]}], "warnings_in_those_runs": {"correlation_precision": "With these settings, the correlated method runs partly below double precision."}, "structures": {"about": "r²SCAN's places in the smaller cell, in Å, of the atoms near the change, at the minimum and then at the saddle, where like atoms are paired by nearness. The saddle needn't lie beside the minimum, so the arrows needn't show a single hop, and an atom's periodic image may be nearer to the guest than the place that is shown. A star marks CCSD(T)'s region.", "unit_cell_ang": [[4.921, 0.0, 0.0], [-2.46, 4.262, 0.0], [0.0, 0.0, 5.416]], "supercell_ang": [[9.842, 0.0, 0.0], [-4.921, 8.523, 0.0], [0.0, 0.0, 10.833]], "atoms": ["P* 0.00 0.00 0.00 → -0.66 0.02 1.25", "O* -0.61 0.47 1.43 → -0.43 -0.53 -0.54", "Si* -1.68 0.15 -1.39 → -1.59 0.10 -1.48", "Si* -0.08 2.00 2.18 → -0.04 2.02 2.24", "Si* 0.13 -2.08 0.55 → 0.03 -1.96 0.69", "O* -0.49 1.30 3.62 → -0.50 0.85 3.37", "O* -1.12 2.80 1.11 → -1.06 2.82 1.17", "O* 1.49 1.79 1.66 → 1.56 2.09 1.84", "O* -0.10 -3.08 -0.70 → -0.03 -2.99 -0.61", "O* -0.94 0.74 -2.72 → -0.78 0.70 -2.74", "O -2.56 -1.11 -1.93 → -2.58 -1.07 -2.00", "O -2.63 1.24 -0.66 → -2.39 1.28 -0.73", "O -2.29 -0.76 3.32 → -2.34 -1.12 3.50", "Si -2.55 2.36 0.53 → -2.46 2.34 0.52", "O -0.87 -2.45 1.77 → -0.97 -2.81 1.73", "O 1.65 -2.23 1.09 → 1.63 -2.07 1.04", "Si -1.52 0.28 4.27 → -1.56 0.06 4.27", "Si -2.32 -2.06 2.37 → -2.38 -2.25 2.32", "O 2.74 1.22 -0.63 → 2.44 1.07 -0.48", "O -3.49 1.87 1.76 → -3.44 1.80 1.70", "O -3.33 -1.79 1.13 → -3.37 -1.80 1.10", "O 2.53 -1.16 -1.85 → 2.50 -1.10 -1.91"]}, "run_times": ["r²SCAN single point, in the DFT code, 2 runs (73 atoms): 8 s each on 16 vCPUs (AMD EPYC).", "HSE06 single point, in the DFT code, 2 runs (73 atoms): 27 to 31 s each on 16 vCPUs (AMD EPYC).", "RPA+ single point on r²SCAN's orbitals, in the DFT code, 2 runs (73 atoms): 442 to 512 s each on 32 vCPUs (AMD EPYC).", "RPA+ single point on HSE06's orbitals, in the DFT code, 2 runs (73 atoms): 484 to 594 s each on 32 vCPUs (AMD EPYC).", "CCSD(T) within RPA+ single point on HSE06's orbitals, in the DFT code, 2 runs (73 atoms): 1,325 to 1,382 s each on 32 vCPUs (AMD EPYC)."]}